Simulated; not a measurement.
{"subject": "Diffusion of one W adatom on bare tetragonal W₂N(001), of the β-Mo₂N type", "series": ["Adatoms on bare tetragonal W₂N(001), of the β-Mo₂N type, in which the adatom changes", "W adatoms on bare faces of compounds and semiconductors, in which the substrate changes"], "substrate": "The cell has W₆₄N₃₂ and one adatom, in 12.10 × 12.10 Å at 90°, and is 21.8 Å high. The slab was cut from the bulk crystal, with 4 atomic layers. The lowest 2 are held at the bulk's places. The best arrangements from annealing with the learned potential PET-MAD-S were at most 0.01 eV lower in DFT. Its lattice constants are r²SCAN+rVV10's. This ordered crystal is a model of the cubic phase, whose N atoms are disordered. So a structure in which the slab's atoms have moved far can count some of that gain as binding. The clean slab was relaxed in each semilocal method, also from one random shake, which found nothing lower by over 0.02 eV.", "method": {"rev-vdW-DF2": "Plane-wave PAW in the DFT code, with a cutoff of 510 eV (the middle of a smooth one), 3 × 3 k-points centred on Γ, Gaussian smearing of 0.15 eV extrapolated to zero, and a dipole correction. Sites and saddles were run without spin, unless a test of each found a lower magnetic state. Each site and saddle is converged to 0.03 eV/Å on DFT's own forces, and each saddle's DFT curvature along its path is negative or nearly zero, unless a doubt says otherwise. Forces had an SCF tolerance of 1e-6 eV an atom, which is looser than the default. Each energy had the default, and the program's search for lower electronic states. In a magnetic slab that search keeps the order of the slab's moments.", "r²SCAN+rVV10": "Converged in the same way in the same cell, with a cutoff of 510 eV. Its points began at rev-vdW-DF2's, and it had no search of its own for other sites or paths.", "RPBE": "Converged in the same way in the same cell, with a cutoff of 510 eV. Its points began at rev-vdW-DF2's, and it had no search of its own for other sites or paths.", "search": "The learned potential PET-MAD-S v1.6.0 and then PET-OMAD-S v1.0.0, corrected to this case's 47 rev-vdW-DF2 points, proposed the structures. From 9 unlike places it found 6 sites and traced 25 paths between sites. Exchange with the surface's atoms isn't covered. Every energy here is DFT's, but which sites a saddle joins, and the stability of each point in other directions, rest on that corrected potential.", "left_out": "The energies have no zero-point or thermal part, and no spin–orbit coupling. The cell is neutral, and the surface has no defects but those named."}, "known_errors": ["Against 87 measured barriers on flat faces, mostly of metals, r²SCAN+rVV10's median error is 26% (0.08 eV), more often too high than too low, which misses our mark of 20%. Between cases that share an adatom or a substrate and differ by over 0.1 eV, it has the right order in 169 of 186 pairs, with a mean error of 47% of the mean difference. The measurements have errors too, and those of different laboratories sometimes differ severalfold. Only 9 of them aren't on metals (Ge(001), Si(001), TiO2(110), graphene), and there the median error is 31% (0.09 eV), or 26% in PBEsol.", "Against 26 measured adsorption energies of metal atoms, nearly all on metals, r²SCAN+rVV10's median error is 26% (0.53 eV; always guessing the measured median gives 15%), and it binds too strongly in 21. That misses our mark of 10%.", "A harder search from other starts, begun on another potential, was made for 19 random cases of this sort (4 slower ones, on the less symmetric faces above all, had not ended, and may do worse). It changed 1 of 18 barriers by over 0.03 eV (+0.12 eV), and 3 more had a value in only one of the searches. Rearranged structures are only met by chance, and it met one over 0.1 eV below the usual search's lowest in 4 of those cases. In one its lowest site was 0.1 eV (3%) lower.", "Thicker or wider slabs of this sort weren't tried with an adatom."], "meanings": "An adsorption energy is from the clean slab and the free atom, and is negative where the atom binds. A barrier for hopping is the highest saddle on the lowest route that was found from the adatom's lowest site to a copy of it, less that site's energy. A structure counts as rearranged, and not as a site, if an atom of the slab has left its place, or if the adatom lies over 2 Å below where it would touch the slab from above (by covalent radii).", "doubts": ["Some of these results are doubtful; see the notes after them."], "energies_eV": {"barrier for hopping, in the easiest direction": {"rev-vdW-DF2": 1.354, "r²SCAN+rVV10": 1.377, "RPBE": 1.312}, "adsorption energy": {"rev-vdW-DF2": -6.369, "r²SCAN+rVV10": -5.8, "RPBE": -5.162}, "adsorption energy in the rearranged structure": {"rev-vdW-DF2": -7.756}}, "agreement_between_methods": ["The barrier for hopping spans 0.065 eV among these 3 methods, or 5% of their mean size.", "The adsorption energy spans 1.207 eV among these 3 methods, or 21% of their mean size.", "They agree on the sign of each energy that more than one of them gives."], "routes_in_rev-vdW-DF2": {"barrier for hopping, in the easiest direction": "Routes of this height span the whole plane. On the corrected potential one of them has 5 moves, of 0.2, 2.4, 0.2, 2.4 and 0.2 Å, and advances by (3.0, -3.0) Å. A move of under 0.3 Å is the surface's own rearrangement, such as a dimer's flip."}, "sites_and_saddles_in_rev-vdW-DF2": {"lowest site": {"nearest_neighbours_A": "2 W at 2.55, 2 W at 2.64", "height_over_the_clean_slab's_outermost_atom_A": 1.36, "most_displaced_atom_of_the_slab": "W, by 0.14 Å", "adatom's_Bader_charge_e": -0.12, "adatom's_Hirshfeld_moment_muB": 0.0, "change_in_the_work_function_eV": -0.22, "atoms_around_the_adatom_A": "W 0.00 0.00 0.00; W -1.42 1.43 -1.56; W 1.43 -1.42 -1.56; W -1.47 -1.47 -1.62; W 1.48 1.48 -1.62; W 0.00 0.00 -3.42; N 0.01 -3.10 -1.45; N -3.11 0.01 -1.45; N 3.11 -0.01 -1.45; N -0.01 3.11 -1.45"}, "saddle of the hop": {"energy_over_the_lowest_site_eV": 1.354, "nearest_neighbours_A": "1 W at 2.37, 1 N at 2.40, 1 W at 2.47", "height_over_the_clean_slab's_outermost_atom_A": 1.57, "most_displaced_atom_of_the_slab": "W, by 0.15 Å", "adatom's_Bader_charge_e": 0.06, "adatom's_Hirshfeld_moment_muB": 0.0, "change_in_the_work_function_eV": -0.17, "adatom's_rough_share_of_the_motion_along_the_path": 0.88, "atoms_around_the_adatom_A": "W 0.00 0.00 0.00; W -0.15 -1.36 -1.93; N -1.80 0.19 -1.57; W -0.06 1.71 -1.78; W 2.73 -1.25 -1.81; N 1.34 -2.93 -1.68; W 2.81 1.65 -1.90; N 1.35 3.26 -1.61; W 1.37 0.25 -3.64; W -3.26 -1.40 -1.81; W -3.23 1.69 -1.92; W -1.71 0.13 -3.77"}, "rearranged structure": {"energy_over_the_lowest_site_eV": -1.387, "nearest_neighbours_A": "1 N at 1.92, 1 W at 2.47, 1 W at 2.53", "height_over_the_clean_slab's_outermost_atom_A": 1.36, "most_displaced_atom_of_the_slab": "N, by 1.77 Å, with its neighbours 1 W at 1.92, 2 W at 2.01 Å", "adatom's_Bader_charge_e": 0.29, "adatom's_Hirshfeld_moment_muB": 0.0, "change_in_the_work_function_eV": -0.12, "atoms_around_the_adatom_A": "W 0.00 0.00 0.00; N -0.09 1.90 -0.25; W 1.46 -1.03 -1.71; W -1.66 -1.10 -1.56; W 1.44 2.08 -1.55; W -1.50 2.05 -1.67; W -0.10 0.57 -3.50; N -1.56 -0.97 -3.64; N 2.99 -2.54 -1.39"}}, "clean_surface": {"work_function_eV": {"rev-vdW-DF2": 4.22, "r²SCAN+rVV10": 3.87, "RPBE": 3.7}, "top_layer's_d_band_centre_from_the_Fermi_level_eV": {"rev-vdW-DF2": {"W": -0.22}}, "largest_Hirshfeld_moment_of_an_atom_muB": {"rev-vdW-DF2": 0.0, "r²SCAN+rVV10": 0.42, "RPBE": 0.0}}, "free_atom": {"moment_muB": {"rev-vdW-DF2": 6.0, "r²SCAN+rVV10": 6.0, "RPBE": 6.0}, "note": "Each is that method's lowest state, while the real atom has 4 unpaired electrons (by ASE's table)."}, "notes_on_the_results": {"doubts": ["The search met a structure in which the atom has gone beneath the surface, or displaced or reacted with its atoms, and which is 1.39 eV lower in rev-vdW-DF2. So any barriers are those of a metastable adatom, and the barrier to that structure, which wasn't calculated, may be lower.", "In rev-vdW-DF2 a path between sites that is lower than the hop leads down into a rearranged structure, on the corrected potential. It wasn't counted as a hop, so the atom may well sink or react before it hops, and no rates are given.", "The clean slab is magnetic in r²SCAN+rVV10 (up to 0.42 μB on an atom), but not in rev-vdW-DF2 and RPBE. That magnetism may be an error of the functional, which its values then carry."]}, "run_times": ["r²SCAN+rVV10 relaxation of a clean slab (96 atoms): 4,241 s on 16 vCPUs (AMD EPYC).", "rev-vdW-DF2 relaxation of a clean slab, 2 runs (96 atoms): 83 to 609 s each on 16 vCPUs (AMD EPYC).", "search for sites and paths on the learned potential PET-MAD-S v1.6.0 (97 atoms): 609 s on 8 vCPUs (AMD EPYC).", "rev-vdW-DF2 single points that steer the search in the DFT code, 10 runs (97 atoms): 94 to 579 s each on 16 vCPUs (AMD EPYC, AMD EPYC 9755, Intel Xeon, Intel Xeon 6975P-C).", "search for sites and paths on the learned potential PET-OMAD-S v1.0.0, corrected to the DFT points so far, 3 runs (97 atoms): 940 to 1,523 s each on 8 vCPUs (AMD EPYC, Intel Xeon).", "rev-vdW-DF2 points that settle a minimum, and its search for lower states, in the DFT code, 2 runs (97 atoms): 500 to 631 s each on 16 vCPUs (AMD EPYC).", "rev-vdW-DF2 points that settle a saddle, and its search for lower states, in the DFT code, 4 runs (97 atoms): 469 to 1,933 s each on 16 vCPUs (AMD EPYC, Intel Xeon, Intel Xeon 6975P-C).", "search for sites and paths on the learned potential PET-OMAD-S v1.0.0, corrected to the DFT points so far, 2 runs (97 atoms): 268 to 803 s each on 16 vCPUs (AMD EPYC, Intel Xeon).", "rev-vdW-DF2 single point of a clean slab, with the search for lower states, in the DFT code (96 atoms): 494 s on 16 vCPUs (AMD EPYC).", "rev-vdW-DF2 states of a free atom in the DFT code (1 atoms): 27 s on 8 vCPUs (AMD EPYC).", "rev-vdW-DF2 single points for the adatom's vibrations in the DFT code, 2 runs (97 atoms): 366 to 1,024 s each on 16 vCPUs (Intel Xeon).", "r²SCAN+rVV10 single point of a clean slab, with the search for lower states, in the DFT code (96 atoms): 2,862 s on 16 vCPUs (AMD EPYC).", "r²SCAN+rVV10 states of a free atom in the DFT code (1 atoms): 32 s on 8 vCPUs (AMD EPYC).", "r²SCAN+rVV10 points that settle a minimum, and its search for lower states, in the DFT code (97 atoms): 2,146 s on 32 vCPUs (Intel Xeon).", "r²SCAN+rVV10 points that settle a saddle, and its search for lower states, in the DFT code (97 atoms): 2,686 s on 32 vCPUs (AMD EPYC).", "RPBE relaxation of a clean slab, 2 runs (96 atoms): 103 to 472 s each on 16 vCPUs (AMD EPYC).", "RPBE single point of a clean slab, with the search for lower states, in the DFT code (96 atoms): 574 s on 16 vCPUs (AMD EPYC).", "RPBE states of a free atom in the DFT code (1 atoms): 16 s on 8 vCPUs (AMD EPYC).", "RPBE points that settle a minimum, and its search for lower states, in the DFT code (97 atoms): 1,022 s on 16 vCPUs (Intel Xeon 6975P-C).", "RPBE points that settle a saddle, and its search for lower states, in the DFT code (97 atoms): 1,886 s on 16 vCPUs (Intel Xeon 6975P-C)."]}